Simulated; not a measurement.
{"material": "amorphous Al₇₀Zr₂₄Si₆ oxide", "nominal_atomic_percent": {"Al": 26.42, "O": 62.26, "Si": 2.26, "Zr": 9.06}, "how_its_cells_were_made": "The learned potential PET-MAD-S 1.6 cooled 6 melts of about 98 atoms (starting temperature 3300 to 3900 K) at 72 to 87 K/ps, with its pressure corrected to DFT's, to 45% of their starting temperature, and then to 300 K in a few ps. VASP, in r²SCAN+rVV10 without spin, then relaxed each glass's atoms and volume at 0 K. Springs kept the hot anions from pairing. So fast a quench leaves more disorder than a real glass has, and the composition may really crystallise or unmix.", "cell": "Number 6 of 6. One cell's values scatter about the glass's.", "atoms_in_the_cell": {"Al": 26, "O": 61, "Si": 2, "Zr": 9}, "structure": {"method": "A learned potential's quench, last relaxed in r²SCAN+rVV10 by our DFT code.", "cubic_cell_side_angstrom": 10.306, "positions_angstrom": {"Al": [[4.51, 1.34, 9.01], [3.78, 4.4, 0.22], [2.71, 10.2, 6.78], [5.84, 8.46, 3.35], [1.22, 8.71, 1.44], [6.66, 6.82, 10.02], [3.53, 7.16, 1.64], [9.48, 7.1, 0.93], [4.52, 0.96, 4.26], [5.15, 5.26, 7.75], [8.59, 2.09, 5.11], [1.83, 1.67, 8.98], [7.39, 4.31, 6.72], [7.04, 1.12, 2.39], [2.39, 4.38, 7.77], [6.81, 1.01, 6.92], [0.61, 6.92, 9.0], [1.5, 6.53, 3.75], [5.51, 9.06, 6.39], [1.68, 0.78, 3.65], [1.34, 1.95, 5.88], [9.04, 3.01, 2.56], [0.79, 4.1, 0.33], [5.61, 3.56, 2.7], [9.33, 6.91, 6.24], [2.46, 3.49, 2.99]], "O": [[5.43, 0.46, 5.79], [2.93, 6.9, 4.7], [3.26, 1.67, 10.23], [8.64, 1.39, 3.38], [4.51, 9.78, 3.21], [6.59, 9.56, 7.7], [5.69, 7.89, 5.11], [0.27, 0.09, 4.61], [8.83, 0.09, 8.65], [9.01, 5.79, 2.14], [5.74, 8.18, 0.36], [6.9, 5.46, 0.78], [8.37, 0.41, 0.78], [0.4, 8.12, 0.02], [1.76, 10.19, 2.18], [0.46, 6.57, 5.2], [5.89, 0.7, 1.04], [2.38, 4.1, 1.24], [7.24, 7.45, 2.81], [1.38, 4.83, 3.63], [10.28, 3.09, 1.44], [1.14, 5.66, 7.6], [5.62, 6.79, 8.55], [1.24, 2.48, 4.06], [9.91, 8.39, 2.34], [2.03, 3.53, 6.28], [8.71, 2.55, 9.59], [4.69, 9.98, 9.47], [9.87, 7.72, 7.7], [4.07, 4.24, 3.54], [7.41, 2.94, 1.8], [8.13, 7.75, 10.14], [6.79, 4.5, 8.41], [0.62, 0.92, 10.0], [6.49, 5.0, 3.33], [9.97, 2.56, 6.12], [0.08, 5.68, 10.19], [3.99, 4.19, 8.74], [3.68, 5.72, 6.82], [2.81, 0.77, 5.19], [8.94, 3.71, 4.16], [7.03, 9.84, 3.24], [3.87, 6.18, 0.25], [1.45, 9.0, 6.4], [1.87, 7.19, 2.22], [8.81, 8.36, 5.45], [2.26, 7.55, 8.67], [4.73, 7.08, 2.86], [3.28, 1.74, 2.89], [1.48, 3.43, 9.06], [8.81, 5.26, 6.36], [1.08, 0.87, 7.34], [6.19, 1.74, 8.67], [5.13, 3.53, 0.93], [5.95, 5.11, 6.13], [3.88, 8.79, 7.09], [8.29, 0.48, 5.94], [7.26, 2.65, 6.23], [3.31, 1.27, 7.79], [3.12, 8.69, 0.76], [5.81, 1.99, 3.52]], "Si": [[9.34, 1.05, 9.9], [7.42, 5.93, 2.35]], "Zr": [[0.22, 4.33, 5.26], [6.95, 3.31, 10.06], [9.81, 9.74, 6.89], [8.95, 9.44, 3.73], [2.17, 7.16, 6.59], [6.91, 9.72, 9.87], [4.76, 5.92, 4.64], [3.82, 0.28, 1.38], [4.09, 8.06, 9.23]]}}, "density": {"method": "The volume that VASP's r²SCAN+rVV10 gave after the learned potential's quench.", "known_error": "It was 4% from the measured density (root mean square) in 45 oxide glasses and dense films.", "g_per_cm3": 3.88}, "thermal_conductivity": {"method": "Calculated by the harmonic theory of Allen and Feldman, in r²SCAN+rVV10 without spin, by our plane-wave PAW DFT code. That relaxed the cell's atoms again at its volume, to 0.003 eV/Å, and found its force constants by perturbation theory, at 500 eV and Γ. They were interpolated to 4×4×4 wavevectors, with the long-ranged forces of the Born charges. A mode's diffusivity sums its couplings to the others by the heat flux, and we gave that sum's delta function a Gaussian's standard deviation of 1.5 meV, which is four spacings of the lower half of the modes. The modes have Bose–Einstein statistics, and the structure is frozen at every temperature. Anharmonicity, the long free paths of sound waves, any electrons' heat and a film's interfaces are left out.", "known_error": "It usually reads low, and it failed its check on films. For about 55 bulk oxide glasses at room temperature, it gave a median 0.8 of the measured value, and 0.65 to 1.1 for eight in ten. About a quarter of those were measured as diffusivities, which we multiplied by our own heat capacities. For 19 oxide and nitride films the median was 0.8 too, but that range was 0.5 to 1.6, and it predicted the changes between one laboratory's films no better than assuming none. In–Zn and In–Ga–Zn oxides read 0.45 to 0.75, and no oxide of Hf or Zr could be checked. Other temperatures are nearly unchecked, and the cold values can be much lower still, as Si₃N₄'s was at 100 K.", "at_300_k_w_per_m_k": 1.16, "along_x_y_and_z_at_300_k_w_per_m_k": [1.2, 1.14, 1.14], "by_temperature_w_per_m_k": {"100 K": 0.457, "150 K": 0.71, "200 K": 0.906, "250 K": 1.05, "300 K": 1.16, "400 K": 1.29, "500 K": 1.37, "600 K": 1.42}}, "dielectric_response": {"method": "Perturbation theory in r²SCAN+rVV10 by our DFT code, on a shifted 2×2×2 mesh, with the ions' part from the harmonic modes at Γ. One soft mode can dominate that part in a cell.", "known_error": "These weren't themselves checked against measurements. In 356 oxide cells both constants were a median 2% above those of a method in VASP, whose static constant erred by about 25% against measured oxides. That one was 1.6 to 1.8 times too high for five of nine films with much La or Zr, and only 0.4 to 0.6 of the four highest measured constants, those of Nb₂O₅, SrTa₂O₆, LaLuO₃ and a bismuth borate.", "electronic_dielectric_constant": 3.33, "static_dielectric_constant": 11.5, "mean_born_charges_e": {"Al": 2.87, "O": -2.02, "Si": 3.31, "Zr": 4.63}}, "run_times": ["r²SCAN+rVV10 relaxation, perturbation theory with a field and Allen–Feldman sums in our DFT code (98 atoms): 393 s on 16 vCPUs (AMD EPYC)."]}